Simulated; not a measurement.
{"formula": "SrSO4", "space_group": "Pnma", "property": "point defect", "of": {"defect": "interstitial H"}, "method": {"name": "r²SCAN supercell at one k-point, searched from several starting structures in PBEsol, corrected for its size, and set against HSE06's band edges", "program": "VASP 6.6.1, with our DFT code for the band edges and the permittivity, and pydefect 0.10.1 for the correction"}, "notes": ["Charges from +1 to −1 were calculated, in a supercell of 96 atoms whose images lie 10.8 Å apart. There, at one mean-value k-point, away from Γ, VASP relaxed ten defect structures with PBEsol, and then, with r²SCAN, the best at each charge that the defect held. A relaxation stops, often at its first step in the second functional, once it is predicted to gain under 4 meV more in the first or 8 meV in the second, and that gain is counted. One that runs out of steps may have up to 50 meV left. The size correction (after Kumagai and Oba) uses a static permittivity of 8 to 38 by axis.", "Only its likeliest places were calculated, so a lower one may have been missed. Only the nearest neighbours are listed, so longer bonds may be left out. HSE06 often makes so wide a gap too narrow, by a few tenths of an eV or, in the widest, by over 2 eV, so levels may lie further from one edge or both than is given, and one just inside the true gap may be missed. The edges' error also passes into the formation energies of charged states, and of those with a shallow or localised carrier.", "The remaining notes are on the crystal's structure and ground state.", "The gap in r²SCAN is typically 20 to 30% too narrow, by our tests."], "caution": "Some of these results are doubtful; see the notes after them.", "structure": {"cell": {"a": 8.361, "b": 5.353, "c": 6.883}, "sites": [["Sr", "4c", 0.1838, 0.25, 0.1572], ["S", "4c", 0.0629, 0.25, 0.6842], ["O", "4c", 0.1952, 0.25, 0.542], ["O", "4c", 0.4057, 0.25, 0.9095], ["O", "8d", 0.0781, 0.0249, 0.8104]], "relaxed_in": "r²SCAN", "starting_structure": "a measured one from the Crystallography Open Database"}, "values": {"host_band_gap_eV": 8.09, "stable_charges": [1, -1], "transition_levels": [{"charges": "+1/-1", "above_valence_band_eV": 4.23, "below_conduction_band_eV": 3.87}], "formation_energy_with_fermi_level_at_valence_band_top_eV": {"+1": -1.79, "0": 3.36, "-1": 6.66}, "formation_energy_with_fermi_level_in_mid_gap_eV": 2.25, "growth_for_these_energies": {"favours_the_defect": "most", "chemical_potentials_from_elements_at_0_K_eV": {"H": -0.71}, "in_equilibrium_with": ["H₂ gas at 1000 K and 1 bar"]}}, "ground_state": {"method": "r²SCAN", "program": "our DFT code", "energy_above_hull_meV_per_atom": 0, "magnetic_order": "none"}, "notes_on_the_results": {"notes": ["Aligned by the mean electrostatic potential, HSE06's valence-band top lies 0.84 eV below r²SCAN's, and its conduction-band bottom 0.30 eV above r²SCAN's, whose gap is 6.96 eV with the supercell's settings. Unless it is said below, a deep level stays put while those edges move, so its depth changes by that edge's shift.", "The level (+1/−1) takes more than one electron at once (negative U), and there the charge 0 lies 0.93 eV higher.", "At a charge of +1, it has 1 O at 1.10 Å. At a charge of −1, it has 1 O at 0.98 Å, and one O atom has moved 1.0 Å towards it.", "In r²SCAN the lowest state at a charge of −1 came from the proton's own structure, and lies 0.97 eV below the best from the other starting structures.", "H is bonded at −1 as it is at +1, so it isn't a hydride there, and the two electrons are on the host.", "H₂ is taken as no richer than at 1000 K and 1 bar, and all else is at 0 K. Steam and hydrogen's other gaseous compounds are counted only as solids at 0 K, so in a crystal that hydrogen reduces easily the true formation energy is higher. With the Fermi level less than 1.79 eV above the valence-band top, or less than 1.43 eV below the conduction-band bottom, its energy is below zero, so it would form until it had pushed the Fermi level back.", "Another form of this crystal is 2 meV per atom lower, so this one may be unstable to a distortion that this supercell can't hold."], "on_the_method": {"known_error": "This sort of defect wasn't checked systematically, but donors' levels deeper than 0.1 eV were 0.4 eV from measured ones on average, and anion vacancies' 0.6 eV; formation energies were 0.5 eV off for Schottky and Frenkel pairs, nearly all in halides, and a like calculation of neutral oxygen vacancies was 0.8 eV off."}}, "run_times": {"this_property": ["Our DFT code, r²SCAN single point (24 atoms, 36 k-points): 10 s on 4 vCPUs (AMD EPYC).", "Our DFT code, HSE06 single point with band energies (24 atoms, 24 k-points, bands at 3 k-points): 70 s on 16 vCPUs (AMD EPYC).", "Our DFT code, r²SCAN single point with band energies (24 atoms, 90 k-points, bands at 4 k-points): 19 s on 4 vCPUs (AMD EPYC).", "Our DFT code, r²SCAN DFPT Γ-point phonons, permittivity and Born charges with their ground state (24 atoms, 36 k-points, further k-points of its own for the field's response): 47 s on 16 vCPUs (AMD EPYC).", "pydefect, finite-size charge corrections, 11 runs: 2 to 3 s each on 4 vCPUs (AMD EPYC), summing to 27 s.", "Its runs, timed or not, include those on the perfect crystal, and any on an element, but not those behind its hull of competing phases."]}}